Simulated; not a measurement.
{"formula": "La4AmN5", "space_group": "I4", "property": "magnetic ground state among collinear orders", "method": {"name": "r²SCAN", "program": "dft", "known_error": "On compounds of Ce, Yb and the actinides in our tests, it told rightly whether a magnet has a net moment or is an antiferromagnet in 29 of 41, and gave moments to 30 of 43 that have no magnetic order."}, "notes": ["The moments are spins alone, and a site's is that within a sphere whose radius is about 0.4 of its atom's shortest bond.", "A label such as N1 counts that element's sites, in the structure's order.", "The values with spin–orbit coupling rest on a further run, with no atom moved and the spins started along c. All the others leave it out.", "Nearly all the compounds of Am from which the hull is built are copies of like elements' compounds, so a missing competing phase is likelier than usual.", "A partly filled 5f shell has several states in r²SCAN, and a calculation can end in one that is up to 0.1 eV per atom above the lowest, with another gap and another ranking of the magnetic orders. In our tests, r²SCAN's volumes for metals with moments on americium ran from 4 to 15% too large. In our tests against measurement, r²SCAN bound trivalent americium too weakly, by about 0.8 eV for each Am atom, and tetravalent by 0.4. So it can make americium divalent where it really isn't.", "The moments on americium are the spins alone, without the orbital moment. In trivalent americium, the usual kind, the orbital moment cancels the spin, so americium may really have no moment.", "DFT can miss strong correlation in the 5f bands of americium, so the real states at the Fermi level may be quite different.", "r²SCAN can give a metal moments that are too large, or that the real one lacks, and can choose the wrong order."], "caution": "Some of these results are doubtful; see the notes after them.", "values": {"magnetic_order": "antiferromagnetic", "kind_of_order_is_decided_in_this_method": false, "net_moment_μB_per_formula_unit": 0.0, "site_moments_μB": {"Am": [5.28, -5.28], "N1": [0.1, -0.1], "N2": [0.05, -0.05]}, "with_spin_orbit": {"sizes_of_spin_moments_μB": {"Am": 5.05}}, "without_it_on_the_same_k_points": {"sizes_of_spin_moments_μB": {"Am": 5.28}}, "list_of_orders_from_another_structure_or_filling": [{"order": "the ground state's order (spins opposed in none of the Am–Am pairs at 5.41 Å and half at 6.39 Å)", "energy_meV_per_magnetic_atom": -55}, {"order": "spins opposed in all of the Am–Am pairs at 5.41 Å and half at 6.39 Å", "energy_meV_per_magnetic_atom": -42}, {"order": "parallel spins", "energy_meV_per_magnetic_atom": 0}, {"order": "spins opposed in none of the Am–Am pairs at 5.41 Å and all at 6.39 Å", "energy_meV_per_magnetic_atom": 23}]}, "structure": {"cell": {"a": 8.173, "c": 5.444}, "sites": [["La", "8c", 0.1008, 0.2982, 0], ["Am", "2a", 0, 0, 0.4966], ["N", "2a", 0, 0, 0.0747], ["N", "8c", 0.0956, 0.292, 0.5372]], "relaxed_in": "r²SCAN", "starting_structure": "a guess, made by putting other elements into another crystal's structure, with its cell estimated from like compounds, by learned potentials and a fit to DFT's volumes"}, "ground_state": {"method": "r²SCAN", "program": "dft", "energy_above_hull_meV_per_atom": 35}, "notes_on_the_results": {"notes": ["By their coarse meshes of k-points, the list's energies can be several meV off.", "The magnetic order is undecided, since the lowest states are too close to rank with confidence. One of them has a net moment of 6.0 μB per formula unit, and the values are for another. Spins are parallel out to 5.44 Å, and opposed in half of the Am–Am pairs at 6.39 Å and in all at 8.17 Å. The spins form alternating (110) layers, 5.8 Å apart.", "This is the lowest state found from six collinear starts. The list's distances and energies, per Am, are from rougher runs with fewer k-points, on the structure to which parallel spins first relaxed. With the two compared states relaxed and with the full k-points, this state lies 1.5 meV per Am below parallel spins.", "Parallel spins gain 70 meV per Am on leaving the crystal's symmetry, under which the electrons share a degenerate level's orbitals equally. That comes from filling some of those orbitals rather than others, together with the distortion, and mostly from the filling if the atoms hardly move. The comparison of the orders allows for it.", "Spin–orbit coupling, which the search of orders leaves out, splits an f shell's levels by itself, so the real crystal may gain nothing by distorting.", "In its magnetic order, a distortion strains the crystal by up to 0.9% and shifts atoms by up to 0.05 Å, which is averaged out in the structure that is given. Before that averaging, Am has 6 N (5 at 2.30 to 2.58 and 1 at 3.15 Å).", "The list is from before parallel spins gained 70 meV per Am, so its differences hold much of that gain, and aren't couplings of the spins.", "The ground state's bands, in r²SCAN, touch or overlap only slightly, and that functional can close a real gap.", "Spin–orbit coupling takes the ground state's density of states at the Fermi level from 0.09 to 0.20 per eV per atom."]}}